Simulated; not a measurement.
{"material": "amorphous Zn₀.₉Mg₀.₁O₁ on GaN", "family": "amorphous insulators on GaN and silicon carbide", "design": {"channel": "GaN", "host": "Zn", "guest": "Mg", "share": 0.1, "nitrogen": 0}, "what": "band alignment of amorphous Zn₀.₉Mg₀.₁O₁ on GaN(0001)", "method": "The line-up is the mean of 10 stacks in r²SCAN, and the insulator's edges are the median of 6 vibrating cells in dielectric-dependent PBE0. All were quenched with the learned potential PET-MAD. The channel's edges are HSE06's, with spin–orbit coupling. The code is our DFT code, but for the channel's lattice and spin–orbit shift and the permittivity, which are VASP's. The interfaces are abrupt, with no interlayer. A stack has a gap if r²SCAN gives it over 0.3 eV at its one k-point. The others are averaged in, and the barriers are unsound if they are the majority. The optical permittivity is from r²SCAN in VASP.", "check_against_measurements": {"summary": "Barriers for holes were compared with 18 photoemission values from three groups, mostly of simple oxides on GaN. A change of insulator within one group's values was 0.63 eV off, against 1.03 eV for predicting no change, but among the metal oxides alone it was hardly better than predicting no change. Barriers for electrons failed the same check (1.6 eV off, no better than no change), and oxynitrides, the interface's own dipole and the other properties are unchecked.", "properties": {"barrier for holes": {"bar": "missed, with an error in a change of 0.63 eV, where 0.5 was allowed and predicting no change gives 1.03", "least_change_taken_as_resolved": "0.65 eV"}}, "failed": {"barrier for electrons": "an error in a change of 1.63 eV, against a bar of 0.50 and 1.60 for predicting no change"}}, "known_limit": "Against 12 measured cases on GaN and SiC, ten of this method's conduction edges were within about 0.8 eV, as often high as low. MgO's was about 3 eV too low, and that of an oxide of Al and Ti 1.5 eV too high. So a change in the barrier for electrons between insulators was no better than predicting none.", "caveats": ["By our own rule, a cell is partly crystallised if its cations' strongest Bragg peak is over half a perfect crystal's. Glassy ones have 0.15 to 0.4 of it, and some lie between.", "The hybrid's gaps of these glasses can miss those of real films by about 2 eV either way. Silica's is 9.9 eV against a measured 8.9 (Afanas'ev and Stesmans, 2000), and MgO's barriers on GaN are 2.3 eV for holes and 0.1 for electrons, against a measured 1.2 and 2.8 (Supardan and colleagues, 2019)."], "against_photoemission": "This very pair wasn't compared. In the check's ZnO on GaN, the barrier for holes is 0.71 eV below one group's measured value. This design may miss by another amount.", "percent_of_stacks_with_a_gap": 100.0, "channel_gap_ev": 3.154, "values": {"electron_barrier_ev": -0.449, "hole_barrier_ev": 0.358, "insulator_gap_ev": 3.063, "density_g_cm3": 5.035, "optical_permittivity": 4.073}, "standard_errors_of_sampling": {"electron_barrier_ev": 0.121, "hole_barrier_ev": 0.116, "insulator_gap_ev": 0.103, "density_g_cm3": 0.104, "optical_permittivity": 0.088}, "partly_crystallised_but_counted_with_the_rest": {"stacks": "0 of 10", "cells_of_the_glass": "0 of 6"}, "definitions": "The barrier for holes is the channel's valence edge less the insulator's, and that for electrons is the insulator's conduction edge less the channel's. By our own rule, the glass's valence edge passes over one filled level for every 20 anions, which in oxides usually puts it 0.2 to 0.7 eV under the highest, and with nitrogen can put it further. Its conduction edge passes over up to as many empty levels that are spread over fewer than ten atoms.", "run_times": ["r²SCAN and HSE06 on the channel's crystal in our DFT code (4 atoms): 11 s on 16 vCPUs (Intel Xeon).", "melt, quench and vibrations of the glass with PET-MAD, 6 runs (140 atoms): 2,231 to 3,985 s each on 4 vCPUs (AMD EPYC).", "r²SCAN relaxation of the glass in our DFT code, 6 runs (140 atoms): 378 to 1,699 s each on 16 vCPUs (Intel Xeon).", "levels of the glass in our DFT code, once with HSE06 and twice with dielectric-dependent PBE0, 6 runs (140 atoms): 658 to 1,449 s each on 16 vCPUs (Intel Xeon).", "melt and quench of the insulator on the channel with PET-MAD, 10 runs (323 atoms): 1,175 to 2,957 s each on 16 vCPUs (AMD EPYC, Intel Xeon).", "r²SCAN relaxation of the stack in our DFT code, 10 runs (413 atoms): 501 to 1,701 s each on 16 vCPUs (Intel Xeon)."]}